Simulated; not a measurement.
{"formula": "Ba2BiCu4O8", "space_group": "Cmmm", "property": "relaxed structure and formation energy", "method": {"name": "r²SCAN+U (U = 3 eV on Cu)", "program": "dft", "known_error": "On oxides, oxysalts and halides of mono- and divalent Cu in our tests, each left out of the fit of its elements' energies, it missed measured formation enthalpies by 0.02 eV per atom on average. Its competing phases and elements may have used any of our builds. Put on one zero, their energies agreed within 0.13 meV per atom in nine of ten, but about one magnetic run in fifty ended in another state."}, "notes": ["A learned potential took the relaxation's first steps, and DFT finished it. No distortion of lower symmetry was looked for, except any that an order of spins or orbitals brings, so the crystal may be unstable against one.", "The values with spin–orbit coupling rest on a further run, with no atom moved and the spins started along c. All the others leave it out. In our tests on four compounds of Pb, formation energies lay 0.12 eV per atom below measured enthalpies on average without the coupling, and 0.03 below with it.", "The hull is built from a list of measured and predicted phases of these elements, in the same method. Most of those were relaxed by a learned potential and then loosely by DFT, which in a few left the potential's cell as it was.", "The energies of the metals with a U, and of O₂, F₂ and Cl₂, each have a shift that is fitted to measured formation enthalpies.", "The states at the Fermi level are averaged over about 0.1 eV.", "A label such as Cu1 counts that element's sites, in the structure's order.", "The formation energy is relative to bcc Ba, rhombohedral Bi, Cu's fitted energy and O₂'s fitted energy.", "Our list of phases has no other structure of this formula, so none was compared.", "r²SCAN+U can choose the wrong magnetic order, or give one to a crystal that really has none."], "caution": "Some of these results are doubtful; see the notes after them.", "values": {"formation_energy_eV_per_atom": -1.471, "energy_above_hull_meV_per_atom": 59, "band_gap_eV": 0.0, "states_at_fermi_level_per_eV_per_atom": 0.16, "unenhanced_sommerfeld_coefficient_mJ_per_K2_per_mol_of_atoms": 0.37, "density_g_per_cm3": 6.91, "volume_Å3_per_atom": 13.87, "magnetic_order": "antiferromagnetic", "kind_of_order_is_decided_in_this_method": true, "net_moment_μB_per_formula_unit": 0.0, "formation_energy_with_spin_orbit_eV_per_atom": -1.437, "band_gap_with_spin_orbit_eV": 0.0, "states_at_fermi_level_with_spin_orbit_per_eV_per_atom": 0.17, "dimensions_of_bonding": 3, "is_polar": false, "nearest_neighbours_Å": {"Cu–O": 1.82, "Bi–O": 2.48, "Ba–O": 2.77}, "neighbours": {"Ba": "10 O at 2.77 to 2.97 Å", "Bi": "8 O (4 at 2.48 and 4 at 2.49 Å) [BiO₈ cube]", "Cu1": "4 O (1 at 1.82, 1 at 1.87 and 2 at 1.95 Å) [CuO₄ square, angles 86 to 94°]", "Cu2": "5 O (2 at 1.96, 2 at 1.97 and 1 at 2.27 Å) [CuO₅ square pyramid]", "O1 and O2": "2 Cu at 1.96 to 1.97 Å (167 to 168° apart), 2 Bi at 2.48 to 2.49 Å and 2 Ba at 2.92 to 2.94 Å", "O3": "3 Cu (1 at 1.87 and 2 at 1.95 Å) and 2 Ba at 2.97 Å", "O4": "2 Cu at 1.82 and 2.27 Å (180° apart) and 4 Ba at 2.77 Å"}, "shortest_distances_of_other_pairs_Å": {"Cu–Cu": 2.79, "Bi–Cu": 3.27, "Ba–Cu": 3.39, "Ba–Bi": 3.73, "Ba–Ba": 3.89, "Bi–Bi": 3.89}, "lowest_mixture_of_other_formulas": [{"formula": "CuO", "space_group": "C2/c", "share_of_atoms": 0.4, "formation_energy_eV_per_atom": -0.813, "structure_is_from": "the Materials Project"}, {"formula": "BaBiO3", "space_group": "C2/m", "share_of_atoms": 0.333, "formation_energy_eV_per_atom": -2.083, "structure_is_from": "the Materials Project"}, {"formula": "BaCuO2", "space_group": "Cmcm", "share_of_atoms": 0.267, "formation_energy_eV_per_atom": -1.914, "structure_is_from": "the Materials Project"}], "energy_above_that_mixture_meV_per_atom": 59}, "structure": {"cell": {"a": 3.891, "b": 27.367, "c": 3.909}, "sites": [["Ba", "4i", 0, 0.1362, 0], ["Bi", "2a", 0, 0, 0], ["Cu", "4j", 0, 0.2864, 0.5], ["Cu", "4j", 0, 0.4358, 0.5], ["O", "4i", 0, 0.4433, 0], ["O", "4j", 0, 0.056, 0.5], ["O", "4j", 0, 0.218, 0.5], ["O", "4j", 0, 0.3528, 0.5]], "relaxed_in": "r²SCAN+U (U = 3 eV on Cu)", "before_relaxation": {"source": "a calculated one, made by putting other elements into a structure from the Materials Project or the Crystallography Open Database and relaxing it with the learned potential PET-OMat", "space_group": "Cmmm", "cell": {"a": 3.931, "b": 27.673, "c": 3.926}, "sites": [["Ba", "4i", 0, 0.1373, 0], ["Bi", "2a", 0, 0, 0], ["Cu", "4j", 0, 0.2866, 0.5], ["Cu", "4j", 0, 0.4347, 0.5], ["O", "4i", 0, 0.444, 0], ["O", "4j", 0, 0.0556, 0.5], ["O", "4j", 0, 0.2184, 0.5], ["O", "4j", 0, 0.3533, 0.5]]}}, "notes_on_the_results": {"notes": ["Through its 10 O, Ba shares faces with 4 Ba, 1 Bi and 4 Cu, edges with 4 Cu, and corners with 4 Ba, 4 Bi and 2 Cu. Through its 8 O, Bi shares faces with 2 Ba, edges with 4 Bi and 8 Cu, and corners with 8 Ba. Through its 4 O, Cu1 shares edges with 4 Ba and 2 Cu, and corners with 2 Ba and 3 Cu (Cu–O–Cu 173 to 180°). Through its 5 O, Cu2 shares faces with 4 Ba, edges with 4 Bi, and corners with 5 Cu (Cu–O–Cu 167 to 180°).", "Occupations of the d shells' natural orbitals, out of 1 for each spin, with U = 3 eV on Cu: Cu1, majority 1.00 × 2, 0.99, 0.97, 0.77 and minority 1.00 × 2, 0.99, 0.97, 0.64; Cu2, majority 1.00 × 3, 0.98, 0.97 and minority 1.00 × 3, 0.96, 0.42.", "The electrons with a U may settle in several states, and this is the lowest that a search found in this cell.", "The crystal comes out as a metal with its U, which suits insulators: a U favours moments, and an order of charges or orbitals that would open a gap can be missed."]}, "run_times": {"relaxation_and_ground_state": ["The learned potential PET-MAD, first guess at the structure, which DFT may not use (15 atoms): 11 s on 4 vCPUs (AMD EPYC).", "r²SCAN+U single point, 11 runs: from 16 s (15 atoms, 140 k-points, light settings) to 82 s (15 atoms, 60 k-points, spin-polarised) on 4 vCPUs (AMD EPYC), summing to 7.5 min.", "r²SCAN+U single point, 25 runs (spin-polarised): from 12 s (15 atoms, 180 k-points, light settings) to 1.9 min (30 atoms, 400 k-points) on 16 vCPUs (AMD EPYC), summing to 13 min.", "r²SCAN+U search for the lowest filling of the orbitals, 2 runs (spin-polarised, light settings): 30 s (30 atoms, 9 k-points) and 5.3 min (15 atoms, 20 k-points) on 4 vCPUs (AMD EPYC).", "r²SCAN+U relaxation, 4 runs (spin-polarised): from 36 s (15 atoms, 200 k-points, 7 steps) to 99 s (30 atoms, 100 k-points, 6 steps) on 16 vCPUs (AMD EPYC), summing to 4.2 min.", "r²SCAN+U single point (30 atoms, 100 k-points, spin-polarised, light settings): 62 s on 16 vCPUs (AMD EPYC).", "r²SCAN+U single point with band energies (30 atoms, 400 k-points, bands at 164 k-points, spin-polarised): 2.4 min on 16 vCPUs (AMD EPYC).", "r²SCAN+U single point with density of states (30 atoms, 48 k-points, 384-point k-mesh for the density of states, spin-polarised): 89 s on 16 vCPUs (AMD EPYC).", "r²SCAN+U+SOC single point with density of states (30 atoms, 48 k-points, 384-point k-mesh for the density of states): 4.5 min on 16 vCPUs (AMD EPYC).", "Together these used 8.0 vCPU-hours."]}}